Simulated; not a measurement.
{"formula": "Ba2HfZrSe6", "space_group": "Fm-3m", "property": "effective masses", "method": {"name": "r²SCAN+rVV10 without spin–orbit coupling or phonons, as the bare bands' conductivity masses, averaged over each edge's carriers at 300 K", "program": "The DFT code and BoltzTraP2 26.3.1", "known_error": "In our tests against HSE06 with spin–orbit coupling, r²SCAN's mean masses were 8% off for the electrons of 12 semiconductors and 13% off for the holes of nine, which were mostly too light."}, "notes": ["The distance to the next band is the least at one k-point, among the states within 0.1 eV of the edge.", "Spin–orbit coupling splits a degenerate valence top, and in our tests on nine cubic crystals made the holes' density-of-states mass 1.8 times lighter.", "The remaining notes are on the crystal's structure and ground state.", "With spin–orbit coupling a gap in r²SCAN+rVV10 is usually too narrow, so it needn't be nearer the real one than the gap without."], "caution": "The crystal's structure or ground state is in some doubt; see the notes after the results.", "structure": {"cell": {"a": 10.438}, "sites": [["Ba", "8c", 0.25, 0.25, 0.25], ["Hf", "4a", 0, 0, 0], ["Zr", "4b", 0.5, 0.5, 0.5], ["Se", "24e", 0.249, 0, 0]], "relaxed_in": "r²SCAN+rVV10", "starting_structure": "a calculated one from the Alexandria database"}, "values": {"electron_mass_mₑ": 0.24, "electron_density_of_states_mass_mₑ": 0.95, "effective_density_of_conduction_states_at_300_K_per_cm3": 2.3e+19, "conduction_bottom_at": "Γ", "distance_to_the_next_conduction_band_eV": 0.0, "hole_mass_mₑ": 0.77, "hole_density_of_states_mass_mₑ": 2.1, "effective_density_of_valence_states_at_300_K_per_cm3": 7.9e+19, "valence_top_at": "Γ", "distance_to_the_next_valence_band_eV": 0.0}, "ground_state": {"method": "r²SCAN+rVV10", "program": "dft", "energy_above_hull_meV_per_atom": 90, "magnetic_order": "none"}, "notes_on_the_results": {"notes": ["Three bands meet at the conduction bottom, to within 5 meV.", "Three bands meet at the valence top, to within 5 meV.", "The remaining notes are on the crystal's structure and ground state.", "The crystal's relaxation began in space group Pmmn with 20 atoms in the primitive cell, and ended within 0.03 Å of the higher symmetry of space group Fm-3m.", "In r²SCAN+rVV10, a gap as narrow as this crystal's is often half the real one, or less."]}, "run_times": {"this_property": ["r²SCAN+rVV10 single point with band energies, 2 runs (10 atoms, 5×5×5 k-mesh): 6 s (bands at 1 k-point) and 9 s (bands at 16 k-points) on 4 vCPUs (AMD EPYC).", "r²SCAN+rVV10 single point with band energies, 5 runs (10 atoms, 5×5×5 k-mesh): from 12 s (bands at 70 k-points) to 16 s (bands at 320 k-points) on 16 vCPUs (AMD EPYC), summing to 73 s.", "BoltzTraP2, band interpolation and Boltzmann transport (10 atoms, 9 bands, 376 irreducible k-points): 14 s on 4 vCPUs (AMD EPYC).", "Together these used 21 vCPU-minutes."]}}